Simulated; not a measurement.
{"formula": "Ba8Mg2Ag", "space_group": "C2/m", "property": "Bader charges", "method": {"name": "r²SCAN, with Bader's analysis of the density", "program": "our DFT code", "known_error": "In our tests on over 100 crystals, our DFT code's and VASP's mean charges of an element differed by 0.01 e in the median, and by about 0.3 e at most, in perchlorates, where our DFT code's match a calculation with all the electrons."}, "notes": ["Sites are numbered by element in the order of the structure's list, and are given only where an element's atoms differ by 0.05 e or more.", "A Bader charge is not an oxidation state: in a salt it's usually smaller, and in an alloy it also counts how the atoms share the space.", "Our own script averages the atoms' charges, and gives any maximum of the density on a bond between two like atoms of a non-metal or metalloid to those atoms.", "The remaining notes are on the crystal's structure and ground state.", "r²SCAN can give a metal moments that are too large, or that the real one lacks, and can choose the wrong order."], "caution": "Some of these results are doubtful; see the notes after them.", "structure": {"cell": {"a": 22.005, "b": 6.227, "c": 8.287, "beta": 106.89}, "sites": [["Ba", "4i", 0.0924, 0, 0.4214], ["Ba", "4i", 0.1498, 0, 0.9531], ["Ba", "4i", 0.2908, 0, 0.7064], ["Ba", "4i", 0.4768, 0, 0.2083], ["Mg", "4i", 0.3159, 0, 0.2784], ["Ag", "2a", 0, 0, 0]], "relaxed_in": "r²SCAN", "starting_structure": "a calculated one from the Alexandria database"}, "values": {"mean_charges_e": null}, "ground_state": {"method": "r²SCAN", "program": "our DFT code", "energy_above_hull_meV_per_atom": 31, "magnetic_order": "ferromagnetic", "kind_of_order_is_decided_in_this_method": false}, "notes_on_the_results": {"notes": ["A run for this analysis departs from the ground state's: a moment differs by 0.98 μB. So one of the two isn't converged, or they are in different states. For that reason its figures, which follow, don't count as the crystal's values.", "Bader charges, in e, as each element's mean: Ba +0.67, Mg −1.70 and Ag −1.97.", "Where an element's atoms differ, their charges by site are: Ba1 +0.64, Ba2 +0.75, Ba3 +0.67 and Ba4 +0.64.", "The atoms' regions have mean volumes, in Å³, of: Ba 44.4, Mg 65.8 and Ag 56.6.", "The remaining notes are on the crystal's structure and ground state.", "The magnetic order is undecided, since a rougher run with opposed spins, which are slight within the atomic spheres, ended near or below parallel spins and wasn't followed up."]}, "run_times": {"this_property": ["Our DFT code, r²SCAN single point with Bader charges (11 atoms, 200 k-points, spin-polarised): 14 min on 16 vCPUs (AMD EPYC)."]}}